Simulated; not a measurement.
{"formula": "Pr2Ni2Cd", "space_group": "P4/mbm", "property": "optical response and colour of a metal", "method": {"name": "r²SCAN", "program": "our DFT code", "known_error": "In our tests on 21 metals, its reflectance near 633 nm missed the measured one by 4 percentage points in the median, but by 19 to 28 in copper, TiN and AuAl₂, and in an earlier test by 38 in VN."}, "notes": ["The spectrum is that of independent particles, without local fields or spin–orbit coupling. The free electrons' damping isn't calculated, but taken as 0.1 eV. The transitions between bands are smeared by 0.1 eV, and their lifetimes, which would smooth peaks and dips, are left out.", "A reflectance is a flat surface's at normal incidence, and the colour is that of its mirror reflection in daylight. They and ε are means over polarisations. The film is free-standing and has that mean ε, and the sunlight is AM1.5G. The sphere is far smaller than the wavelength, and a value for a range is a mean over photon energy.", "The 4f electrons of Pr are held in the core, so every transition from or to them is missing.", "The lowest plasmon is taken as the first energy at which ε₁ rises through zero with an ε₂ under 2, or under 5 if that zero is sharp. The strongest peak of energy loss can lie far higher. Over 8 eV ε₁ often grazes zero, so the plasmon can be many eV wide, and another zero could have counted. Its energy hasn't been tested against measurement.", "The remaining notes are on the crystal's structure and ground state.", "A real form can lie above another if it is made at high pressure or temperature. DFT can also misrank two forms, as r²SCAN puts rutile above anatase, and hcp Co above bcc.", "Pr is calculated as trivalent, with its 4f electrons held in the core, so their moment and levels are left out. Its PAW file is pslibrary's, regenerated with an added f projector that was set by agreement with VASP."], "values": {"unscreened_plasma_energy_of_free_electrons_eV": 3.45, "least_unscreened_plasma_energy_over_polarisations_eV": 3.28, "polarisation_of_plasmon_and_onset": "along c", "lowest_plasmon_eV": 9.34, "interband_onset_eV": null, "reflectance_percent": {"450 nm": 59, "550 nm": 62, "633 nm": 60, "650 nm": 59}, "permittivity_at_633_nm": {"ε1": -4.7, "ε2": 23}, "interband_ε2": {"0.5 eV": 94, "0.75 eV": 60, "1 eV": 45, "1.25 eV": 31, "1.5 eV": 28, "2 eV": 23, "3 eV": 11, "5 eV": 5.7}, "plasmonic_quality_−ε1/ε2_at_633_nm": 0.21, "colour_CIELAB": {"L*": 83, "a*": -1, "b*": 2, "C*": 3}, "sunlight_absorbed_by_an_opaque_piece_percent": 36, "daylight_through_a_10_nm_film_percent": 22, "width_of_hyperbolic_range_eV": 0.0, "absorption_of_a_small_sphere_in_water_um2_per_um3": {"400 to 700 nm": 17, "700 to 1350 nm": 4.7}, "mean_interband_ε2_from_800_to_2500_nm": 48}, "structure": {"cell": {"a": 7.536, "c": 3.847}, "sites": [["Pr", "4g", 0.1791, 0.6791, 0], ["Ni", "4h", 0.3863, 0.8863, 0.5], ["Cd", "2b", 0, 0, 0.5]], "relaxed_in": "r²SCAN", "starting_structure": "a measured one from the Crystallography Open Database"}, "ground_state": {"method": "r²SCAN", "program": "our DFT code", "energy_above_hull_meV_per_atom": 22, "magnetic_order_without_4f_moments": "none"}, "notes_on_the_results": {"notes": ["The free electrons' plasma energy is 3.45 eV (3.3 across c and 3.8 along c). The plasmon is given for light polarised along c, where the crystal conducts best. That polarisation's ε₁ first rises through zero at 0.87 eV, but with an ε₂ of 37 that is too damped to count as a plasmon. The lowest zero that is sharp, or has little loss, is the plasmon at 9.34 eV.", "For light polarised along c, the ε₂ of the transitions between bands is already over 1 at 0.3 eV, the lowest energy that is looked at, so no onset is given. A clear window, in which it stays under 1 just above the plasmon, is looked for only where the plasmon lies under 5 eV.", "At 633 nm, depending on the polarisation, it reflects 62% across c and 57% along c, a contrast of 5 points.", "The absorption of a small sphere of it in water has no strong, clear peak between 0.5 and 5 eV, but rises to 82 μm² per μm³ by 5 eV. The sphere's plasmon needs ε₁ near −3.5 and a small ε₂.", "From 0.88 eV to 1.30 eV, ε₁ is negative for one polarisation and positive for another, and that is the widest of several such stretches. But to count as hyperbolic it has to be larger in size than ε₂ in both, and no such range is 0.05 eV wide. Within that stretch it comes nearest at 0.97 eV, where ε is −28 + 56i across c and 2.6 + 39i along c.", "The remaining notes are on the crystal's structure and ground state.", "The crystal lies 22 meV per atom above another structure of this formula, one built by analogy with a form of La₂Ni₂Cd, in space group Cmmm."]}, "run_times": {"this_property": ["Our DFT code, r²SCAN single point with independent-particle optics (10 atoms, 256 k-points, 102 empty bands): 28 min on 4 vCPUs (AMD EPYC)."]}}